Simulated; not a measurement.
{"formula": "Cs2CaGeI6", "space_group": "P4/mmm", "property": "refractive index and optical absorption", "method": {"name": "r²SCAN+rVV10 by independent particles, moved to HSE06's gap, without excitons, local fields, phonons or spin–orbit coupling", "program": "dft", "known_error": "In our tests on 54 crystals with direct gaps over 1.2 eV, it missed the refractive index measured below the gap by 3% on average, while Abbe numbers were about a quarter too high, and absorption near the edge was often only half the measured."}, "notes": ["If p, d or f levels of I form a band edge, spin–orbit coupling mixes them, which can shrink the spread between polarisations.", "The onsets share the error of HSE06's gap. In our tests on 31 oxides and halides of Zn, Cd, Ga, In, Ge, Sn or Sb, HSE06's gap was nearly always narrower than the measured one, by 0.55 eV on average.", "The remaining notes are on the crystal's structure and ground state.", "The gap of a halide in r²SCAN+rVV10 is typically 25 to 35% too narrow, by our tests.", "With spin–orbit coupling a gap in r²SCAN+rVV10 is usually too narrow, so it needn't be nearer the real one than the gap without."], "caution": "Some of these results are doubtful; see the notes after them.", "values": {"refractive_index_at_long_wavelengths": 2.32, "electronic_permittivity": 5.37, "refractive_index_at_589_nm": 2.64, "refractive_index_at_589_nm_by_polarisation": {"across c": 2.83, "along c": 2.28}, "birefringence_at_long_wavelengths": 0.283, "birefringence_at_589_nm": 0.553, "abbe_number": null, "onset_of_direct_absorption_at_1_per_μm_eV": 1.61, "onset_above_band_gap_eV": 0.03, "onset_of_direct_absorption_at_10_per_μm_eV": 2.12, "direct_absorption_at_589_nm_per_μm": 9.8, "efficiency_of_an_ideal_solar_cell_0.5_μm_thick_by_direct_absorption_percent": 29.5}, "structure": {"cell": {"a": 5.992, "c": 12.051}, "sites": [["Cs", "2g", 0, 0, 0.2557], ["Ca", "1c", 0.5, 0.5, 0], ["Ge", "1d", 0.5, 0.5, 0.5], ["I", "2e", 0, 0.5, 0.5], ["I", "2f", 0, 0.5, 0], ["I", "2h", 0.5, 0.5, 0.2562]], "relaxed_in": "r²SCAN+rVV10", "starting_structure": "a calculated one from the Alexandria database"}, "ground_state": {"method": "r²SCAN+rVV10", "program": "dft", "energy_above_hull_meV_per_atom": 32, "magnetic_order": "none"}, "notes_on_the_results": {"notes": ["Every transition is moved up by 0.33 eV, which makes the least direct gap 1.61 eV, as in HSE06. The band gap in HSE06 is 1.58 eV, and without phonons nothing is absorbed between the two.", "The transition across r²SCAN+rVV10's least direct gap, at A, is allowed: its Kane energy 2|p|²/m is 8.59 eV, as a mean over polarisations (13 across c and 0.00 along c). That is summed over the 2 transitions within about 0.03 eV of the lowest.", "Some polarisation reaches 1 per μm at 1.61 eV, and at 2.38 eV all of them do, a spread of 0.77 eV. By axis, it is first reached at 1.61 eV across c and 2.38 eV along c.", "Up to 9 eV, the mean ε₂, smoothed by 0.1 eV, has 5 peaks, of which the lowest in energy and the most prominent are 5.8 at 2.5 eV, 4.0 at 4.2 eV, 4.9 at 5.6 eV and 5.6 at 7.9 eV.", "Light of 589 nm lies above the direct gap, so the index there is the real part of a complex one, which we haven't tested and which can change fast with the wavelength. The mean index doesn't rise from 656 nm to 486, where it is 2.62 and 2.46, so it has no Abbe number.", "Sunlight (AM1.5G) offers 26.2 mA/cm² above the band gap of 1.58 eV, of which a film 500 nm thick on a mirror, with no reflection at its front, absorbs 25.1. With only the radiative loss of a perfect absorber with that gap, a film's efficiency would be 29.5%.", "Spin–orbit coupling, which is left out, narrows the least direct gap by 0.21 eV, and may move the onsets by as much. The absorption at 589 nm could then be much stronger."]}, "run_times": {"this_property": ["HSE06 single point with band energies (10 atoms, 75 k-points, bands at 4 k-points): 57 s on 16 vCPUs (Intel Xeon).", "r²SCAN+rVV10 single point with independent-particle optics (10 atoms, 75 k-points, 149 bands, k·p interpolation between the k-points): 96 s on 4 vCPUs (Intel Xeon).", "r²SCAN+rVV10 single point with independent-particle optics (10 atoms, 75 k-points, 1 k-point for the optics, 24 empty bands): 41 s on 4 vCPUs (Intel Xeon).", "Together these used 24 vCPU-minutes."]}}